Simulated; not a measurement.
{"series": "dissociative adsorption, as the face changes (reaction: Si₂H₆(g) → SiH₃* + SiH₃*; crystal: GaAs; cover of the other sites: none)", "what_changes": "the face", "about": "These values are gathered from the members' own records, and the series may have further members that aren't given here. A pair of members is compared in the methods that have both. The methods disagree on it if two put it in opposite orders, each by more than any stated margin, and it's otherwise too close to tell if one is within that margin. Signs are counted likewise. A percentage is null where the mean size is within the margin. Agreement between methods doesn't show that they're right.", "quantities": [{"quantity": "the barrier from the lowest earlier minimum on the surface to the saddle, in eV", "methods_and_checks": ["Plane-wave PAW DFT on slabs in the DFT code, with no zero-point terms. A learned potential proposed the structures, r²SCAN+rVV10 converged them, and any other method is a single point on those. This sort of step missed our check against measurements. Against 3 measured activation energies of hydrides' and HCl's sticking on Si(001) and Ge(001), with zero-point terms added and the lowest of our mechanisms for each, r²SCAN+rVV10 was off by 0.33 eV on average (98% of their mean size), and too low in each. On the same structures the error was 0.26 eV (77%) in HSE06-D3(BJ), 0.21 eV (62%) in rev-vdW-DF2, 0.19 eV (57%) in RPBE. An apparent activation energy of sticking is only a rough measure of the saddle's energy from the gas. RPBE has no dispersion term, so can put a state that dispersion binds, as it does a large adsorbed molecule, far too high. The methods' agreement is therefore also counted without it."], "members": [{"member": "(001)-c(4×4)α, at the two atoms of one dimer (bare Ga and bare As)", "r²SCAN+rVV10": 1.2, "HSE06-D3(BJ)": 1.3, "rev-vdW-DF2": 1.1, "RPBE": 1.07}, {"member": "(001)-c(4×4)β, at the two atoms of one dimer (bare As and bare As)", "note": "Its own record lists a doubt. ", "r²SCAN+rVV10": 1.79, "HSE06-D3(BJ)": 1.83, "rev-vdW-DF2": 1.71, "RPBE": 1.69}, {"member": "(001)-β2(2×4), at the two atoms of one dimer (bare As and bare As)", "note": "Its own record lists a doubt. ", "r²SCAN+rVV10": 2.1, "HSE06-D3(BJ)": 2.15, "rev-vdW-DF2": 1.91, "RPBE": 1.8}, {"member": "(110), at two bonded surface atoms (bare Ga and bare As)", "r²SCAN+rVV10": 1.43, "HSE06-D3(BJ)": 1.39, "rev-vdW-DF2": 1.4, "RPBE": 1.3, "ωB97M-V": 1.58}, {"member": "(111)A-2×2, at two bonded surface atoms (bare Ga and bare As)", "r²SCAN+rVV10": 1.65, "HSE06-D3(BJ)": 1.58, "rev-vdW-DF2": 1.68, "RPBE": 1.83, "ωB97M-V": 1.77}, {"member": "(111)B-2×2, at two atoms of one trimer (bare As and bare As)", "r²SCAN+rVV10": 1.93, "HSE06-D3(BJ)": 2.0, "rev-vdW-DF2": 1.8, "RPBE": 1.59, "ωB97M-V": 2.36}], "agreement": {"margin": 0.03, "all methods but RPBE": {"on_each_member's_sign": {"agree": 6, "disagree": 0}, "on_each_pair's_order": {"agree": 14, "disagree": 0, "too_close_to_tell": 1}}, "all methods": {"on_each_member's_sign": {"agree": 6, "disagree": 0}, "on_each_pair's_order": {"agree": 11, "disagree": 3, "too_close_to_tell": 1}}, "HSE06-D3(BJ) against r²SCAN+rVV10": {"on_each_member's_sign": {"agree": 6, "disagree": 0}, "on_each_pair's_order": {"agree": 15, "disagree": 0}, "mean_difference": 0.025, "mean_absolute_difference_as_percent_of_the_mean_size": 3.7, "mean_absolute_difference_in_changes_between_members_as_percent_of_their_mean_size": 19.4}, "rev-vdW-DF2 against r²SCAN+rVV10": {"on_each_member's_sign": {"agree": 6, "disagree": 0}, "on_each_pair's_order": {"agree": 14, "disagree": 0, "too_close_to_tell": 1}, "mean_difference": -0.0833, "mean_absolute_difference_as_percent_of_the_mean_size": 5.5, "mean_absolute_difference_in_changes_between_members_as_percent_of_their_mean_size": 23.1}, "ωB97M-V against r²SCAN+rVV10": {"on_each_member's_sign": {"agree": 3, "disagree": 0}, "on_each_pair's_order": {"agree": 3, "disagree": 0}, "mean_difference": 0.233, "mean_absolute_difference_as_percent_of_the_mean_size": 14.0, "mean_absolute_difference_in_changes_between_members_as_percent_of_their_mean_size": 62.0}, "RPBE against r²SCAN+rVV10": {"on_each_member's_sign": {"agree": 6, "disagree": 0}, "on_each_pair's_order": {"agree": 11, "disagree": 3, "too_close_to_tell": 1}, "mean_difference": -0.137, "mean_absolute_difference_as_percent_of_the_mean_size": 11.7, "mean_absolute_difference_in_changes_between_members_as_percent_of_their_mean_size": 52.1}}}, {"quantity": "the largest rise on the whole way from the reactants to the products, any desorption included, in eV", "methods_and_checks": ["Plane-wave PAW DFT on slabs in the DFT code, with no zero-point terms. A learned potential proposed the structures, r²SCAN+rVV10 converged them, and any other method is a single point on those. This sort of step missed our check against measurements. Against 3 measured activation energies of hydrides' and HCl's sticking on Si(001) and Ge(001), with zero-point terms added and the lowest of our mechanisms for each, r²SCAN+rVV10 was off by 0.33 eV on average (98% of their mean size), and too low in each. On the same structures the error was 0.26 eV (77%) in HSE06-D3(BJ), 0.21 eV (62%) in rev-vdW-DF2, 0.19 eV (57%) in RPBE. An apparent activation energy of sticking is only a rough measure of the saddle's energy from the gas. RPBE has no dispersion term, so can put a state that dispersion binds, as it does a large adsorbed molecule, far too high. The methods' agreement is therefore also counted without it."], "members": [{"member": "(001)-c(4×4)α, at the two atoms of one dimer (bare Ga and bare As)", "r²SCAN+rVV10": 1.2, "HSE06-D3(BJ)": 1.3, "rev-vdW-DF2": 1.1, "RPBE": 1.34}, {"member": "(001)-c(4×4)β, at the two atoms of one dimer (bare As and bare As)", "note": "Its own record lists a doubt. ", "r²SCAN+rVV10": 1.79, "HSE06-D3(BJ)": 1.83, "rev-vdW-DF2": 1.71, "RPBE": 2.03}, {"member": "(001)-β2(2×4), at the two atoms of one dimer (bare As and bare As)", "note": "Its own record lists a doubt. ", "r²SCAN+rVV10": 2.1, "HSE06-D3(BJ)": 2.15, "rev-vdW-DF2": 1.91, "RPBE": 2.05}, {"member": "(110), at two bonded surface atoms (bare Ga and bare As)", "r²SCAN+rVV10": 1.43, "HSE06-D3(BJ)": 1.39, "rev-vdW-DF2": 1.4, "RPBE": 1.57, "ωB97M-V": 1.58}, {"member": "(111)A-2×2, at two bonded surface atoms (bare Ga and bare As)", "r²SCAN+rVV10": 1.65, "HSE06-D3(BJ)": 1.58, "rev-vdW-DF2": 1.68, "RPBE": 2.1, "ωB97M-V": 1.77}, {"member": "(111)B-2×2, at two atoms of one trimer (bare As and bare As)", "r²SCAN+rVV10": 1.93, "HSE06-D3(BJ)": 2.0, "rev-vdW-DF2": 1.8, "RPBE": 1.95, "ωB97M-V": 2.36}], "agreement": {"margin": 0.03, "all methods but RPBE": {"on_each_member's_sign": {"agree": 6, "disagree": 0}, "on_each_pair's_order": {"agree": 14, "disagree": 0, "too_close_to_tell": 1}}, "all methods": {"on_each_member's_sign": {"agree": 6, "disagree": 0}, "on_each_pair's_order": {"agree": 10, "disagree": 4, "too_close_to_tell": 1}}, "HSE06-D3(BJ) against r²SCAN+rVV10": {"on_each_member's_sign": {"agree": 6, "disagree": 0}, "on_each_pair's_order": {"agree": 15, "disagree": 0}, "mean_difference": 0.025, "mean_absolute_difference_as_percent_of_the_mean_size": 3.7, "mean_absolute_difference_in_changes_between_members_as_percent_of_their_mean_size": 19.4}, "rev-vdW-DF2 against r²SCAN+rVV10": {"on_each_member's_sign": {"agree": 6, "disagree": 0}, "on_each_pair's_order": {"agree": 14, "disagree": 0, "too_close_to_tell": 1}, "mean_difference": -0.0833, "mean_absolute_difference_as_percent_of_the_mean_size": 5.5, "mean_absolute_difference_in_changes_between_members_as_percent_of_their_mean_size": 23.1}, "ωB97M-V against r²SCAN+rVV10": {"on_each_member's_sign": {"agree": 3, "disagree": 0}, "on_each_pair's_order": {"agree": 3, "disagree": 0}, "mean_difference": 0.233, "mean_absolute_difference_as_percent_of_the_mean_size": 14.0, "mean_absolute_difference_in_changes_between_members_as_percent_of_their_mean_size": 62.0}, "RPBE against r²SCAN+rVV10": {"on_each_member's_sign": {"agree": 6, "disagree": 0}, "on_each_pair's_order": {"agree": 10, "disagree": 4, "too_close_to_tell": 1}, "mean_difference": 0.157, "mean_absolute_difference_as_percent_of_the_mean_size": 10.3, "mean_absolute_difference_in_changes_between_members_as_percent_of_their_mean_size": 51.5}}}, {"quantity": "the saddle's energy from the gas, in eV", "methods_and_checks": ["Plane-wave PAW DFT on slabs in the DFT code, with no zero-point terms. A learned potential proposed the structures, r²SCAN+rVV10 converged them, and any other method is a single point on those. This sort of step missed our check against measurements. Against 3 measured activation energies of hydrides' and HCl's sticking on Si(001) and Ge(001), with zero-point terms added and the lowest of our mechanisms for each, r²SCAN+rVV10 was off by 0.33 eV on average (98% of their mean size), and too low in each. On the same structures the error was 0.26 eV (77%) in HSE06-D3(BJ), 0.21 eV (62%) in rev-vdW-DF2, 0.19 eV (57%) in RPBE. An apparent activation energy of sticking is only a rough measure of the saddle's energy from the gas. RPBE has no dispersion term, so can put a state that dispersion binds, as it does a large adsorbed molecule, far too high. The methods' agreement is therefore also counted without it."], "members": [{"member": "(001)-c(4×4)α, at the two atoms of one dimer (bare Ga and bare As)", "r²SCAN+rVV10": 0.66, "HSE06-D3(BJ)": 0.54, "rev-vdW-DF2": 0.66, "RPBE": 1.34}, {"member": "(001)-c(4×4)β, at the two atoms of one dimer (bare As and bare As)", "note": "Its own record lists a doubt. ", "r²SCAN+rVV10": 1.46, "HSE06-D3(BJ)": 1.26, "rev-vdW-DF2": 1.39, "RPBE": 2.03}, {"member": "(001)-β2(2×4), at the two atoms of one dimer (bare As and bare As)", "note": "Its own record lists a doubt. ", "r²SCAN+rVV10": 1.59, "HSE06-D3(BJ)": 1.42, "rev-vdW-DF2": 1.46, "RPBE": 2.05}, {"member": "(110), at two bonded surface atoms (bare Ga and bare As)", "r²SCAN+rVV10": 0.81, "HSE06-D3(BJ)": 0.55, "rev-vdW-DF2": 0.88, "RPBE": 1.57, "ωB97M-V": 0.9}, {"member": "(111)A-2×2, at two bonded surface atoms (bare Ga and bare As)", "r²SCAN+rVV10": 1.26, "HSE06-D3(BJ)": 0.99, "rev-vdW-DF2": 1.35, "RPBE": 2.1, "ωB97M-V": 1.29}, {"member": "(111)B-2×2, at two atoms of one trimer (bare As and bare As)", "r²SCAN+rVV10": 1.54, "HSE06-D3(BJ)": 1.38, "rev-vdW-DF2": 1.45, "RPBE": 1.95, "ωB97M-V": 1.86}], "agreement": {"margin": 0.03, "all methods but RPBE": {"on_each_member's_sign": {"agree": 6, "disagree": 0}, "on_each_pair's_order": {"agree": 13, "disagree": 0, "too_close_to_tell": 2}}, "all methods": {"on_each_member's_sign": {"agree": 6, "disagree": 0}, "on_each_pair's_order": {"agree": 8, "disagree": 4, "too_close_to_tell": 3}}, "HSE06-D3(BJ) against r²SCAN+rVV10": {"on_each_member's_sign": {"agree": 6, "disagree": 0}, "on_each_pair's_order": {"agree": 14, "disagree": 0, "too_close_to_tell": 1}, "mean_difference": -0.197, "mean_absolute_difference_as_percent_of_the_mean_size": 16.1, "mean_absolute_difference_in_changes_between_members_as_percent_of_their_mean_size": 15.3}, "rev-vdW-DF2 against r²SCAN+rVV10": {"on_each_member's_sign": {"agree": 6, "disagree": 0}, "on_each_pair's_order": {"agree": 14, "disagree": 0, "too_close_to_tell": 1}, "mean_difference": -0.0217, "mean_absolute_difference_as_percent_of_the_mean_size": 6.1, "mean_absolute_difference_in_changes_between_members_as_percent_of_their_mean_size": 23.4}, "ωB97M-V against r²SCAN+rVV10": {"on_each_member's_sign": {"agree": 3, "disagree": 0}, "on_each_pair's_order": {"agree": 3, "disagree": 0}, "mean_difference": 0.147, "mean_absolute_difference_as_percent_of_the_mean_size": 12.2, "mean_absolute_difference_in_changes_between_members_as_percent_of_their_mean_size": 39.7}, "RPBE against r²SCAN+rVV10": {"on_each_member's_sign": {"agree": 6, "disagree": 0}, "on_each_pair's_order": {"agree": 10, "disagree": 4, "too_close_to_tell": 1}, "mean_difference": 0.62, "mean_absolute_difference_as_percent_of_the_mean_size": 50.8, "mean_absolute_difference_in_changes_between_members_as_percent_of_their_mean_size": 44.9}}}, {"quantity": "the adsorption energy, in eV", "methods_and_checks": ["Plane-wave PAW DFT on slabs in the DFT code, with no zero-point terms. A learned potential proposed the structures, r²SCAN+rVV10 converged them, and any other method is a single point on those. This sort of step missed our check against measurements. Against 3 measured activation energies of hydrides' and HCl's sticking on Si(001) and Ge(001), with zero-point terms added and the lowest of our mechanisms for each, r²SCAN+rVV10 was off by 0.33 eV on average (98% of their mean size), and too low in each. On the same structures the error was 0.26 eV (77%) in HSE06-D3(BJ), 0.21 eV (62%) in rev-vdW-DF2, 0.19 eV (57%) in RPBE. An apparent activation energy of sticking is only a rough measure of the saddle's energy from the gas. RPBE has no dispersion term, so can put a state that dispersion binds, as it does a large adsorbed molecule, far too high. The methods' agreement is therefore also counted without it."], "members": [{"member": "(001)-c(4×4)α, at the two atoms of one dimer (bare Ga and bare As)", "r²SCAN+rVV10": -0.54, "HSE06-D3(BJ)": -0.76, "rev-vdW-DF2": -0.44, "RPBE": 0.28}, {"member": "(001)-c(4×4)β, at the two atoms of one dimer (bare As and bare As)", "note": "Its own record lists a doubt. ", "r²SCAN+rVV10": -0.34, "HSE06-D3(BJ)": -0.57, "rev-vdW-DF2": -0.32, "RPBE": 0.34}, {"member": "(001)-β2(2×4), at the two atoms of one dimer (bare As and bare As)", "note": "Its own record lists a doubt. ", "r²SCAN+rVV10": -0.51, "HSE06-D3(BJ)": -0.74, "rev-vdW-DF2": -0.45, "RPBE": 0.25}, {"member": "(110), at two bonded surface atoms (bare Ga and bare As)", "r²SCAN+rVV10": -0.62, "HSE06-D3(BJ)": -0.83, "rev-vdW-DF2": -0.52, "RPBE": 0.26, "ωB97M-V": -0.68}, {"member": "(111)A-2×2, at two bonded surface atoms (bare Ga and bare As)", "r²SCAN+rVV10": -0.39, "HSE06-D3(BJ)": -0.58, "rev-vdW-DF2": -0.33, "RPBE": 0.27, "ωB97M-V": -0.48}, {"member": "(111)B-2×2, at two atoms of one trimer (bare As and bare As)", "r²SCAN+rVV10": -0.39, "HSE06-D3(BJ)": -0.62, "rev-vdW-DF2": -0.35, "RPBE": 0.36, "ωB97M-V": -0.51}], "agreement": {"margin": 0.03, "all methods but RPBE": {"on_each_member's_sign": {"agree": 6, "disagree": 0}, "on_each_pair's_order": {"agree": 11, "disagree": 0, "too_close_to_tell": 4}}, "all methods": {"on_each_member's_sign": {"agree": 0, "disagree": 6}, "on_each_pair's_order": {"agree": 6, "disagree": 1, "too_close_to_tell": 8}}, "HSE06-D3(BJ) against r²SCAN+rVV10": {"on_each_member's_sign": {"agree": 6, "disagree": 0}, "on_each_pair's_order": {"agree": 12, "disagree": 0, "too_close_to_tell": 3}, "mean_difference": -0.218, "mean_absolute_difference_as_percent_of_the_mean_size": 47.0, "mean_absolute_difference_in_changes_between_members_as_percent_of_their_mean_size": 13.7}, "rev-vdW-DF2 against r²SCAN+rVV10": {"on_each_member's_sign": {"agree": 6, "disagree": 0}, "on_each_pair's_order": {"agree": 11, "disagree": 0, "too_close_to_tell": 4}, "mean_difference": 0.0633, "mean_absolute_difference_as_percent_of_the_mean_size": 13.6, "mean_absolute_difference_in_changes_between_members_as_percent_of_their_mean_size": 29.4}, "ωB97M-V against r²SCAN+rVV10": {"on_each_member's_sign": {"agree": 3, "disagree": 0}, "on_each_pair's_order": {"agree": 2, "disagree": 0, "too_close_to_tell": 1}, "mean_difference": -0.09, "mean_absolute_difference_as_percent_of_the_mean_size": 19.3, "mean_absolute_difference_in_changes_between_members_as_percent_of_their_mean_size": 26.1}, "RPBE against r²SCAN+rVV10": {"on_each_member's_sign": {"agree": 0, "disagree": 6}, "on_each_pair's_order": {"agree": 7, "disagree": 0, "too_close_to_tell": 8}, "mean_difference": 0.758, "mean_absolute_difference_as_percent_of_the_mean_size": 163.1, "mean_absolute_difference_in_changes_between_members_as_percent_of_their_mean_size": 77.7}}}, {"quantity": "the reaction energy, in eV", "methods_and_checks": ["Plane-wave PAW DFT on slabs in the DFT code, with no zero-point terms. A learned potential proposed the structures, r²SCAN+rVV10 converged them, and any other method is a single point on those. This sort of step missed our check against measurements. Against 3 measured activation energies of hydrides' and HCl's sticking on Si(001) and Ge(001), with zero-point terms added and the lowest of our mechanisms for each, r²SCAN+rVV10 was off by 0.33 eV on average (98% of their mean size), and too low in each. On the same structures the error was 0.26 eV (77%) in HSE06-D3(BJ), 0.21 eV (62%) in rev-vdW-DF2, 0.19 eV (57%) in RPBE. An apparent activation energy of sticking is only a rough measure of the saddle's energy from the gas. RPBE has no dispersion term, so can put a state that dispersion binds, as it does a large adsorbed molecule, far too high. The methods' agreement is therefore also counted without it."], "members": [{"member": "(001)-c(4×4)α, at the two atoms of one dimer (bare Ga and bare As)", "r²SCAN+rVV10": -0.9, "HSE06-D3(BJ)": -1.15, "rev-vdW-DF2": -0.74, "RPBE": -0.14}, {"member": "(001)-c(4×4)β, at the two atoms of one dimer (bare As and bare As)", "note": "Its own record lists a doubt. ", "r²SCAN+rVV10": -0.47, "HSE06-D3(BJ)": -0.81, "rev-vdW-DF2": -0.33, "RPBE": 0.46}, {"member": "(001)-β2(2×4), at the two atoms of one dimer (bare As and bare As)", "note": "Its own record lists a doubt. ", "r²SCAN+rVV10": -0.46, "HSE06-D3(BJ)": -0.74, "rev-vdW-DF2": -0.26, "RPBE": 0.55}, {"member": "(110), at two bonded surface atoms (bare Ga and bare As)", "r²SCAN+rVV10": -1.03, "HSE06-D3(BJ)": -1.31, "rev-vdW-DF2": -0.87, "RPBE": -0.06, "ωB97M-V": -1.14}, {"member": "(111)A-2×2, at two bonded surface atoms (bare Ga and bare As)", "r²SCAN+rVV10": -0.33, "HSE06-D3(BJ)": -0.57, "rev-vdW-DF2": -0.13, "RPBE": 0.57, "ωB97M-V": -0.39}, {"member": "(111)B-2×2, at two atoms of one trimer (bare As and bare As)", "r²SCAN+rVV10": -0.39, "HSE06-D3(BJ)": -0.74, "rev-vdW-DF2": -0.31, "RPBE": 0.54, "ωB97M-V": -0.58}], "agreement": {"margin": 0.03, "all methods but RPBE": {"on_each_member's_sign": {"agree": 6, "disagree": 0}, "on_each_pair's_order": {"agree": 12, "disagree": 1, "too_close_to_tell": 2}}, "all methods": {"on_each_member's_sign": {"agree": 2, "disagree": 4}, "on_each_pair's_order": {"agree": 9, "disagree": 2, "too_close_to_tell": 4}}, "HSE06-D3(BJ) against r²SCAN+rVV10": {"on_each_member's_sign": {"agree": 6, "disagree": 0}, "on_each_pair's_order": {"agree": 13, "disagree": 0, "too_close_to_tell": 2}, "mean_difference": -0.29, "mean_absolute_difference_as_percent_of_the_mean_size": 48.6, "mean_absolute_difference_in_changes_between_members_as_percent_of_their_mean_size": 16.3}, "rev-vdW-DF2 against r²SCAN+rVV10": {"on_each_member's_sign": {"agree": 6, "disagree": 0}, "on_each_pair's_order": {"agree": 12, "disagree": 1, "too_close_to_tell": 2}, "mean_difference": 0.157, "mean_absolute_difference_as_percent_of_the_mean_size": 26.3, "mean_absolute_difference_in_changes_between_members_as_percent_of_their_mean_size": 15.5}, "ωB97M-V against r²SCAN+rVV10": {"on_each_member's_sign": {"agree": 3, "disagree": 0}, "on_each_pair's_order": {"agree": 3, "disagree": 0}, "mean_difference": -0.12, "mean_absolute_difference_as_percent_of_the_mean_size": 20.6, "mean_absolute_difference_in_changes_between_members_as_percent_of_their_mean_size": 18.6}, "RPBE against r²SCAN+rVV10": {"on_each_member's_sign": {"agree": 2, "disagree": 4}, "on_each_pair's_order": {"agree": 10, "disagree": 1, "too_close_to_tell": 4}, "mean_difference": 0.917, "mean_absolute_difference_as_percent_of_the_mean_size": 153.6, "mean_absolute_difference_in_changes_between_members_as_percent_of_their_mean_size": 29.0}}}]}